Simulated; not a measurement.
{"formula": "Ba2Sr2Mg", "space_group": "I4/mmm", "property": "orbital make-up of the electronic states", "method": {"name": "r²SCAN, with Löwdin's projections of the states", "program": "our DFT code", "known_error": "In our tests on 61 crystals, our DFT code and VASP agreed within 0.05 eV on a centre and 1 point on a share nine times in ten, but another choice of orbitals often changes a share by 10 to 60% of itself, and typically moves a centre by 0.1 eV, or by 0.3 for an early metal's d and 0.7 for a metal's p."}, "notes": ["Our DFT code projects the states on free atoms' orbitals, made orthogonal by Löwdin's method, and our own script averages over energy, so counts and shares are approximate.", "The remaining notes are on the crystal's structure and ground state.", "r²SCAN can give a metal moments that are too large, or that the real one lacks, and can choose the wrong order."], "caution": "Some of these results are doubtful; see the notes after them.", "structure": {"cell": {"a": 4.373, "c": 27.996}, "sites": [["Ba", "4e", 0, 0, 0.4244], ["Sr", "4e", 0, 0, 0.1956], ["Mg", "2a", 0, 0, 0]], "relaxed_in": "r²SCAN", "starting_structure": "a calculated one from the Alexandria database"}, "values": {"filled_shells": null, "shares_at_the_fermi_level_percent": null}, "ground_state": {"method": "r²SCAN", "program": "our DFT code", "energy_above_hull_meV_per_atom": 21, "magnetic_order": "ferromagnetic", "kind_of_order_is_decided_in_this_method": false}, "notes_on_the_results": {"notes": ["A run for this analysis departs from the ground state's: a moment differs by 0.51 μB. So one of the two isn't converged, or they are in different states. For that reason its figures, which follow, don't count as the crystal's values. Filled states per atom, of the shells that this analysis covers, with their centre, and in brackets their mean energies around the 10% and the 90% mark: Ba 5p, 6.0 electrons at −14.49 eV (−14.63 to −14.34). Energies are from the Fermi level, and states are counted down to −17 eV. A shell may have gaps between its marks, and a little weight in a distant band can pull either one far out.", "A run for this analysis departs from the ground state's: a moment differs by 0.51 μB. So one of the two isn't converged, or they are in different states. For that reason its figures, which follow, don't count as the crystal's values. States at the Fermi level, per eV and per atom of each element: Ba 5d 0.971 and Sr 4d 0.681. So the states there are 44% Ba 5d, 31% Sr 4d and 25% in other orbitals. The d shells of Ba and Sr are wide enough to take in part of their neighbours' states, so their shares can be too high. All the states, of both spins, per eV and atom: 0.880 at the Fermi level. Below it they average 1.275 over 0.3 eV and 0.842 over 1.5 eV, and above it 1.146 and 1.495. Within 1.5 eV of the Fermi level, and averaged over about 0.1 eV, that density is highest (1.98) at +1.10 eV. It is lowest (0.42) at the lower end of that range.", "The remaining notes are on the crystal's structure and ground state.", "The magnetic order is undecided, since no order with opposed spins was tried."]}, "run_times": {"this_property": ["Our DFT code, r²SCAN single point with density of states, 8 runs (5 atoms, 15×15×15 k-mesh for the density of states, spin-polarised): from 46 s (8×8×8 k-mesh) to 2.7 min (13×13×13 k-mesh) on 16 vCPUs (AMD EPYC), summing to 13 min.", "Of these, the runs added for the analysis of the shells (methods run: r²SCAN) used 1.9 vCPU-hours.", "Of these, the runs added for the analysis of the Fermi level (methods run: r²SCAN) used 94 vCPU-minutes.", "A calculation may also rest on runs that weren't added for it."]}}